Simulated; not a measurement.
{"formula": "ScMnZn17", "space_group": "R3m", "property": "relaxed structure and formation energy", "method": {"name": "r²SCAN", "program": "dft", "known_error": "On magnetic metals in our tests, it missed measured formation enthalpies by 0.08 eV per atom and volumes by 2% on average. Its competing phases and elements may have used any of our builds. Put on one zero, their energies agreed within 0.13 meV per atom in nine of ten, but about one magnetic run in fifty ended in another state."}, "notes": ["A learned potential took the relaxation's first steps, and DFT finished it. No distortion of lower symmetry was looked for, except any that an order of spins or orbitals brings, so the crystal may be unstable against one.", "The hull is built from a list of measured and predicted phases of these elements, in the same method. Most of those were relaxed by a learned potential and then loosely by DFT, which in a few left the potential's cell as it was.", "In our tests the cohesive energies of 22 transition metals missed by 0.4 eV per atom on average, and a compound carries its elements' errors in proportion.", "The states at the Fermi level are averaged over about 0.1 eV.", "A label such as Zn1 counts that element's sites, in the structure's order.", "The formation energy is relative to hcp Sc (ferromagnetic in r²SCAN, unlike the real metal; the moments lower that metal by about 40 meV per Sc atom), antiferromagnetic δ-Mn (lower in r²SCAN than its usual form) and hcp Zn.", "Our list of phases has no other structure of this formula, so none was compared.", "r²SCAN can give a metal moments that are too large, or that the real one lacks, and can choose the wrong order."], "values": {"formation_energy_eV_per_atom": -0.091, "energy_above_hull_meV_per_atom": 42, "cohesive_energy_eV_per_atom": 1.79, "band_gap_eV": 0.0, "states_at_fermi_level_per_eV_per_atom": 0.26, "unenhanced_sommerfeld_coefficient_mJ_per_K2_per_mol_of_atoms": 0.62, "density_g_per_cm3": 7.11, "volume_Å3_per_atom": 14.88, "magnetic_order": "ferromagnetic", "kind_of_order_is_decided_in_this_method": true, "net_moment_μB_per_formula_unit": 4.01, "dimensions_of_bonding": 3, "is_polar": true, "nearest_neighbours_Å": {"Zn–Zn": 2.46, "Mn–Zn": 2.85, "Sc–Zn": 3.05}, "neighbours": {"Sc": "19 Zn at 3.05 to 3.33 Å and 1 Mn at 3.72 Å", "Mn": "12 Zn (3 at 2.85, 3 at 3.02 and 6 at 3.03 Å) and 1 Sc at 3.72 Å [4 more Zn at 3.55 to 3.63 Å]", "Zn1": "13 Zn at 2.62 to 3.00 Å", "Zn2": "13 Zn at 2.62 to 2.98 Å and 1 Sc at 3.05 Å", "Zn3": "9 Zn at 2.46 to 2.77 Å, 1 Mn at 3.02 Å and 1 Sc at 3.13 Å", "Zn4": "10 Zn at 2.53 to 2.67 Å and 1 Sc at 3.27 Å", "Zn5": "9 Zn at 2.46 to 2.76 Å, 1 Mn at 2.85 Å and 2 Sc at 3.29 and 3.33 Å [icosahedron]", "Zn6": "10 Zn at 2.54 to 3.00 Å, 1 Mn at 3.03 Å and 1 Sc at 3.05 Å"}, "lowest_mixture_of_other_formulas": [{"formula": "ScZn12", "space_group": "I4/mmm", "share_of_atoms": 0.684, "formation_energy_eV_per_atom": -0.163, "structure_is_from": "the Materials Project"}, {"formula": "MnZn3", "space_group": "Pm-3m", "share_of_atoms": 0.21, "formation_energy_eV_per_atom": -0.101, "structure_is_from": "the Materials Project"}, {"formula": "Zn", "share_of_atoms": 0.105}], "energy_above_that_mixture_meV_per_atom": 42}, "structure": {"cell": {"a": 8.698, "c": 12.946}, "sites": [["Sc", "3a", 0, 0, -0.0008], ["Mn", "3a", 0, 0, 0.2867], ["Zn", "3a", 0, 0, 0.5612], ["Zn", "3a", 0, 0, 0.7636], ["Zn", "9b", 0.1622, 0.8378, 0.1503], ["Zn", "9b", 0.1695, 0.8305, 0.5006], ["Zn", "9b", 0.171, 0.829, 0.8409], ["Zn", "18c", 0.0271, 0.3548, 0.3305]], "relaxed_in": "r²SCAN", "before_relaxation": {"source": "a calculated one from the Alexandria database", "space_group": "R3m", "cell": {"a": 8.804, "c": 13.213}, "sites": [["Sc", "3a", 0, 0, 0], ["Mn", "3a", 0, 0, 0.277], ["Zn", "3a", 0, 0, 0.561], ["Zn", "3a", 0, 0, 0.7629], ["Zn", "9b", 0.1632, 0.8368, 0.1514], ["Zn", "9b", 0.1708, 0.8292, 0.503], ["Zn", "9b", 0.1725, 0.8275, 0.8384], ["Zn", "18c", 0.0237, 0.3479, 0.3307]]}}, "run_times": {"relaxation_and_ground_state": ["The learned potential PET-OMat, first guess at the structure, which DFT may not use (19 atoms): 11 s on 4 vCPUs (AMD EPYC).", "r²SCAN single point, 2 runs (19 atoms, spin-polarised): 38 s (32 k-points) and 51 s (112 k-points, light settings) on 4 vCPUs (Intel Xeon).", "r²SCAN single point, 9 runs (spin-polarised): from 11 s (19 atoms, 128 k-points, light settings) to 4.5 min (76 atoms, 128 k-points) on 16 vCPUs, summing to 13 min.", "r²SCAN relaxation, 4 runs (spin-polarised): from 58 s (19 atoms, 175 k-points, 5 steps) to 5.4 min (38 atoms, 256 k-points, 4 steps) on 16 vCPUs, summing to 10 min.", "r²SCAN relaxation (76 atoms, 128 k-points, spin-polarised, 4 steps): 11 min on 32 vCPUs (Intel Xeon).", "r²SCAN single point with band energies (19 atoms, 8×8×8 k-mesh, bands at 98 k-points, spin-polarised): 48 s on 16 vCPUs (AMD EPYC).", "Together these used 12 vCPU-hours."]}}